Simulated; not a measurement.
{"formula": "Li2O", "space_group": "Pnma", "property": "quasiparticle band gap", "method": {"name": "G₀W₀ from r²SCAN, without phonons or spin–orbit coupling", "program": "dft", "known_error": "In our tests on 11 crystals to which it gave over 7 eV, G₀W₀ from r²SCAN missed the measured band gap by 0.45 eV on average and by up to 0.9, and was too wide in all five oxides and too narrow in three of four fluorides."}, "notes": ["Excitons absorb light below this gap: by some tens of meV in a covalent semiconductor, by up to several tenths of an eV in an oxide, and by 1 to 4 eV where molecular ions or separate groups, such as NO₂⁻ or VO₄³⁻, hold them.", "The DFT code gives the quasiparticle levels, and our own scripts extrapolate them in plane waves and k-points and interpolate them onto a denser mesh of k-points."], "values": {"band_gap_eV": 9.06, "gap_type": "direct", "valence_top_at": "Γ", "conduction_bottom_at": "Γ", "least_direct_gap_eV": 9.06, "numerical_error_eV": 0.07, "quasiparticle_weight_at_valence_top": 0.8, "quasiparticle_weight_at_conduction_bottom": 0.85, "gap_between_the_same_states_in_r²SCAN_eV": 6.58, "gap_between_the_same_states_with_bare_exchange_eV": 16.2}, "measured": ["Measured on Li2O (Fm-3m): band gap 8.0 eV.", "Measured on Li2O (Fm-3m): optical gap 6.6 eV (optical absorption)."], "structure": {"cell": {"a": 5.054, "b": 3.089, "c": 5.813}, "sites": [["Li", "4c", 0.011, 0.25, 0.159], ["Li", "4c", 0.141, 0.25, 0.5799], ["O", "4c", 0.2541, 0.25, 0.9005]], "relaxed_in": "r²SCAN", "starting_structure": "a calculated one from the Materials Cloud three-dimensional crystals database, as copied in the data set Massive Atomic Diversity"}, "ground_state": {"method": "r²SCAN", "program": "dft", "energy_above_hull_meV_per_atom": 89, "band_gap_eV": 6.58, "magnetic_order": "none"}, "notes_on_the_results": {"notes": ["On 96 k-points, with the screening and the empty bands cut off at 100 eV, G₀W₀'s gap is an unconverged 8.41 eV. Extrapolating the mesh, from 40 and 96 points, changes that by −0.01 eV. Extrapolating the basis, by runs with harder PAW files and cutoffs of up to 400 eV on a coarser mesh, and by a remainder that is fitted to higher cutoffs in small cells, changes it by +0.66 eV. The numerical error is about ±0.07 eV, mostly from the basis.", "Leaving out phonons usually makes so wide a gap wider than the real one, but G₀W₀ itself can fall short here, and the two errors then partly cancel: against measured gaps with the phonons' narrowing removed, G₀W₀ from r²SCAN was 0.3 eV too narrow in MgO and 0.9 in LiF.", "The remaining notes are on the crystal's structure and ground state.", "The crystal lies 89 meV per atom above another structure of this formula, a measured one (COD 4121514) in space group Fm-3m."]}, "run_times": {"this_property": ["G₀W₀@r²SCAN quasiparticle energies with their ground state, 6 runs (12 atoms): from 7 s (4 k-points, 230 bands, 100 eV screening cutoff) to 44 s (96 k-points, 230 bands, 100 eV screening cutoff) on 4 vCPUs (AMD EPYC), summing to 2.0 min.", "r²SCAN single point with band energies (12 atoms, 108 k-points, bands at 35 k-points): 5 s on 4 vCPUs (AMD EPYC).", "Together these used 8.5 vCPU-minutes."]}}